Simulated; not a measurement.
{"formula": "CaNiCoF6", "space_group": "P4_2nm", "property": "orbital make-up of the electronic states", "method": {"name": "r²SCAN+U (U = 2.4 eV on Ni and 2.3 eV on Co), with Löwdin's projections of the states", "program": "our DFT code", "known_error": "In our tests on eleven compounds of Cr to Ni, VASP's U, which acts on other orbitals than our DFT code's, gave the d states 1 to 9 points more of the valence edge, in one made the lowest empty state another band's, and moved the d states' centre up by up to 0.4 eV and the anion's p down by up to 0.6 in the five where those were compared, while another choice of orbitals often changes a share by 10 to 60% of itself."}, "notes": ["Our DFT code projects the states on free atoms' orbitals, made orthogonal by Löwdin's method, and our own script averages over energy, so counts and shares are approximate.", "A shell's centre is the mean energy of the middle 80% of its filled states, over all its element's atoms, and its marks are the means around their 10% and 90% points. Its count includes its share of the bonds, so a formally empty shell has one too.", "What a shell has below the lowest energy that is counted, as in the 2s bands of N, O and F, is left out, so its count can be short.", "Energies are from the valence-band top, and states are counted down to −12 eV. A shell may have gaps between its marks, so its centre is a mean and needn't be a level. Weight in a distant band can pull a mark far out, and the centre too.", "The U lowers the filled states of the shell that it acts on and raises the empty ones, so these figures depend on its size.", "The shares of the highest filled and the lowest empty state are means over any states that are degenerate with them. Those within 0.3 eV can differ, since a flatter band nearby can outweigh that state.", "The rest of the states lies in shells that aren't named, such as most elements' outer s, or in no orbital, as between the atoms. Most metals' empty p shells aren't projected on, so their neighbours' counts and shares take in part of that weight.", "The empty d shell of Ca is projected on for the shares, and not for the counts.", "The d shell of Ca is wide enough to take in part of the neighbours' states, so its weight in the filled states can be too high.", "The remaining notes are on the crystal's structure and ground state.", "In our tests on five chlorides and bromides, the gap in r²SCAN with a U was up to 1.5 eV too narrow. We have tested no fluoride, whose gap may be several eV too narrow.", "r²SCAN+U can choose the wrong magnetic order, or give one to a crystal that really has none."], "caution": "The crystal's structure or ground state is in some doubt; see the notes after the results.", "structure": {"cell": {"a": 4.86, "c": 9.736}, "sites": [["Ca", "2a", 0, 0, 0], ["Ni", "2a", 0, 0, 0.3329], ["Co", "2a", 0, 0, 0.6681], ["F", "4c", 0.1794, 0.1794, 0.4978], ["F", "4c", 0.2036, 0.2036, 0.1806], ["F", "4c", 0.2072, 0.2072, 0.8228]], "relaxed_in": "r²SCAN+U (U = 2.4 eV on Ni and 2.3 eV on Co)", "starting_structure": "a calculated one from the Alexandria database"}, "values": {"filled_shells": {"Ni 3d": {"electrons_per_atom": 8.1, "centre_eV": -2.43, "lower_mark_eV": -5.4, "upper_mark_eV": -1.1}, "Co 3d": {"electrons_per_atom": 7.1, "centre_eV": -2.06, "lower_mark_eV": -5.1, "upper_mark_eV": -0.1}, "F 2p": {"electrons_per_atom": 5.8, "centre_eV": -3.68, "lower_mark_eV": -5.3, "upper_mark_eV": -1.9}}, "shares_within_0.3_eV_of_the_valence_band_top_percent": {"Co 3d": 86, "F 2p": 12, "Ni 3d": 1, "the rest": 1}, "shares_within_0.3_eV_of_the_conduction_band_bottom_percent": {"Co 3d": 60, "Ni 3d": 34, "F 2p": 4, "the rest": 2}, "shares_of_the_highest_filled_state_percent": {"Co 3d": 85, "F 2p": 14, "Ni 3d": 1}, "shares_of_the_lowest_empty_state_percent": {"Co 3d": 97, "F 2p": 3, "the rest": 1}, "other_spins_edge_below_the_valence_band_top_eV": 0.82, "other_spins_edge_above_the_conduction_band_bottom_eV": 0.22, "top_and_bottom_have_opposite_spins": false}, "ground_state": {"method": "r²SCAN+U", "program": "our DFT code", "energy_above_hull_meV_per_atom": 45, "magnetic_order": "ferrimagnetic"}, "notes_on_the_results": {"notes": ["The remaining notes are on the crystal's structure and ground state.", "The electrons with a U may settle in several states, and this is the lowest that a search found in this cell."]}, "run_times": {"this_property": ["Our DFT code, r²SCAN+U single point with density of states, 2 runs (18 atoms, 75 k-points, 864-point k-mesh for the density of states, spin-polarised): 73 to 80 s each on 16 vCPUs (AMD EPYC).", "Of these, the runs added for the analysis of the shells (methods run: r²SCAN+U) used 19 vCPU-minutes.", "Of these, the runs added for the analysis of the band edges (methods run: r²SCAN+U) used 21 vCPU-minutes.", "A calculation may also rest on runs that weren't added for it."]}}